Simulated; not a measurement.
{"formula": "Sr2SnSe5", "space_group": "P2_12_12", "property": "Bader charges", "method": {"name": "r²SCAN+rVV10, with Bader's analysis of the density", "program": "our DFT code", "known_error": "In our tests on over 100 crystals, our DFT code's and VASP's mean charges of an element differed by 0.01 e in the median, and by about 0.3 e at most, in perchlorates, where our DFT code's match a calculation with all the electrons."}, "notes": ["Sites are numbered by element in the order of the structure's list, and are given only where an element's atoms differ by 0.05 e or more.", "A Bader charge is not an oxidation state: in a salt it's usually smaller, and in an alloy it also counts how the atoms share the space.", "Our own script averages the atoms' charges, and gives any maximum of the density on a bond between two like atoms of a non-metal or metalloid to those atoms.", "The values leave out spin–orbit coupling.", "The remaining notes are on the crystal's structure and ground state.", "The gap in r²SCAN+rVV10 is typically 20 to 30% too narrow, by our tests."], "values": {"mean_charges_e": {"Sr": 1.52, "Sn": 1.3, "Se": -0.87}, "charges_of_unlike_sites_e": {"Sn1": 1.33, "Sn2": 1.28, "Se1": -0.29, "Se2": -0.34, "Se3": -0.97, "Se4": -0.94, "Se5": -0.64, "Se6": -0.67, "Se7": -1.08, "Se8": -1.06, "Se9": -0.93, "Se10": -0.94, "Se11": -1.04, "Se12": -1.06}, "mean_basin_volumes_Å3": {"Sr": 18.8, "Sn": 19.1, "Se": 31.8}}, "structure": {"cell": {"a": 12.113, "b": 16.569, "c": 8.609}, "sites": [["Sr", "4c", 0.1154, 0.1786, 0.2555], ["Sr", "4c", 0.1185, 0.1793, 0.758], ["Sr", "4c", 0.2461, 0.4305, 0.2426], ["Sr", "4c", 0.2484, 0.4292, 0.74], ["Sn", "4c", 0.0529, 0.6051, 0.5068], ["Sn", "4c", 0.09, 0.672, 0.9859], ["Se", "2a", 0, 0, 0.3462], ["Se", "2a", 0, 0, 0.8393], ["Se", "2b", 0, 0.5, 0.2789], ["Se", "2b", 0, 0.5, 0.727], ["Se", "4c", 0.0574, 0.8904, 0.5117], ["Se", "4c", 0.061, 0.8917, 0.0104], ["Se", "4c", 0.1208, 0.3255, 0.9954], ["Se", "4c", 0.1314, 0.3186, 0.4949], ["Se", "4c", 0.1267, 0.736, 0.7183], ["Se", "4c", 0.1317, 0.7488, 0.2328], ["Se", "4c", 0.2418, 0.0726, 0.5133], ["Se", "4c", 0.2462, 0.5697, 0.9875]], "relaxed_in": "r²SCAN+rVV10", "starting_structure": "a measured one from the Crystallography Open Database"}, "ground_state": {"method": "r²SCAN+rVV10", "program": "our DFT code", "energy_above_hull_meV_per_atom": 0, "magnetic_order": "none"}, "run_times": {"this_property": ["Our DFT code, r²SCAN+rVV10 single point with Bader charges (64 atoms, 45 k-points): 6.9 min on 16 vCPUs (Intel Xeon)."]}}